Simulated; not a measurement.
{"formula": "Ba8IrAu2", "space_group": "C2/m", "property": "Mössbauer parameters", "of": {"nucleus": "197Au"}, "method": {"name": "r²SCAN", "program": "dft", "known_error": "Those of linear gold(I) were 11 to 38% too small, and those of square-planar gold(III) up to 1.9 mm/s off, most of all where the measured one is near zero."}, "notes": ["Spin–orbit coupling is left out, which can move the gradients at and beside Ir and Au. In our tests it moved some heavy elements' by next to nothing, and Bi's in Bi₂Se₃ by over half.", "The line was fitted to shifts from −1.47 to +2.45 mm/s, so one outside that range may be further off."], "caution": "The crystal's structure or ground state is in some doubt; see the notes after the results.", "structure": {"cell": {"a": 15.807, "b": 9.345, "c": 7.89, "beta": 109}, "sites": [["Ba", "4i", 0.121, 0, 0.7692], ["Ba", "4i", 0.3751, 0, 0.2609], ["Ba", "8j", 0.1213, 0.2278, 0.2467], ["Ir", "2a", 0, 0, 0], ["Au", "4i", 0.258, 0, 0.5247]], "relaxed_in": "r²SCAN", "starting_structure": "a calculated one from the Alexandria database"}, "values": {"sites": {"Au": {"isomer_shift_mm_per_s": null, "quadrupole_splitting_mm_per_s": 0.32, "Vzz_1e21_V_per_m2": 2.96, "asymmetry": 0.27, "Vzz_axis": "towards a neighbouring Ba"}}}, "ground_state": {"method": "r²SCAN", "program": "dft", "energy_above_hull_meV_per_atom": null, "magnetic_order": "none", "kind_of_order_is_decided_in_this_method": false}, "notes_on_the_results": {"notes": ["The parameters are for atoms at rest. Velocities are for the γ ray of 77.3 keV. The splitting has the sign of eQVzz, for the ground level's tabulated quadrupole moment Q of +547 mb (Stone, IAEA, INDC(NDS)-0833, 2021).", "At Au the isomer shift comes out as +8.69 mm/s.", "By Löwdin's projections in the DFT code, Au's d orbitals hold 9.71 electrons, and dxy + dx²−y² − (dxz + dyz)/2 − dz² is +0.02, with z along the axis of Vzz. These counts move charge from anions to cations, so they compare only between sites with like neighbours, and to about 0.03 electron. A positive imbalance makes Vzz more positive, but uneven p orbitals, which aren't counted, often outweigh it.", "The isomer shift is against a source in Pt, from the density at the nucleus by a straight line that is fitted to the measured shifts of 12 sites. It misses those by nearly a fifth of their range, so the shift isn't given as a value.", "The remaining notes are on the crystal's structure and ground state.", "Started from a learned potential's guess instead, DFT relaxes the crystal into another form, with space group C2/m and 47.92 Å³ per atom, which is 4 meV per atom lower.", "We don't give the energy above the hull, which is in doubt."]}, "run_times": {"this_property": ["r²SCAN single point with electric field gradients (11 atoms, 384 k-points): 2.7 min on 4 vCPUs (Intel Xeon).", "r²SCAN single point with electric field gradients on a coarser k-mesh as a check (11 atoms, 168 k-points): 3.2 min on 4 vCPUs (Intel Xeon).", "r²SCAN single point (11 atoms, 168 k-points): 23 s on 16 vCPUs (AMD EPYC).", "Together these used 30 vCPU-minutes."]}}